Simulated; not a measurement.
{"formula": "TaMoS4", "space_group": "Pm", "property": "electric field gradients and quadrupole couplings", "method": {"name": "r²SCAN+rVV10", "program": "dft", "known_error": "In our tests on 74 crystals, none a known magnet or with a U, 83 quadrupole couplings lay typically 10% from the measured ones, but small ones can be far off, and in four salts with nearly degenerate d orbitals Fe's Mössbauer splittings were mostly 1.6 to 3 times too large."}, "notes": ["The gradients are for atoms at rest. Vzz is the tensor's principal value of largest size. A coupling is the size of eQVzz/h, for the isotope's tabulated quadrupole moment Q (Stone, IAEA, INDC(NDS)-0833, 2021). A site's number counts its element's sites in the structure's order.", "Spin–orbit coupling is left out, which can move the gradients at and beside Ta. In our tests it moved some heavy elements' by next to nothing, and Bi's in Bi₂Se₃ by over half.", "The gradients are those of the magnetic state, whose order, uneven filling of the orbitals or slight distortion can give a site a gradient or an asymmetry that the structure's symmetry forbids. Where it makes a site's atoms differ, the largest is given. An NQR line leaves out the hyperfine field of that order, which would split it.", "The remaining notes are on the crystal's structure and ground state.", "The ground state's two gaps alone don't show whether spin–orbit coupling has inverted the bands.", "r²SCAN+rVV10 can choose the wrong magnetic order, or give one to a crystal that really has none."], "caution": "The crystal's structure or ground state is in some doubt; see the notes after the results.", "structure": {"cell": {"a": 5.655, "b": 3.263, "c": 6.372, "beta": 107.36}, "sites": [["Ta", "1a", 0, 0, 0], ["Mo", "1b", 0.4906, 0.5, 0.9996], ["S", "1a", 0.5739, 0, 0.7491], ["S", "1a", 0.7422, 0, 0.25], ["S", "1b", 0.0772, 0.5, 0.7425], ["S", "1b", 0.2501, 0.5, 0.2564]], "relaxed_in": "r²SCAN+rVV10", "starting_structure": "a calculated one from the Materials Project"}, "values": {"sites": {"Ta": {"Vzz_1e21_V_per_m2": -17.0, "asymmetry": 0.0, "isotope": "181Ta", "quadrupole_coupling_size_MHz": 1304, "highest_NQR_line_MHz": 279}, "Mo": {"Vzz_1e21_V_per_m2": -6.54, "asymmetry": 0.1, "isotope": "95Mo", "quadrupole_coupling_size_MHz": 3.48, "highest_NQR_line_MHz": 1.04}, "S1": {"Vzz_1e21_V_per_m2": -5.56, "asymmetry": 0.69, "Vzz_axis": "at 61° to its shortest bond (to Mo)", "isotope": "33S", "quadrupole_coupling_size_MHz": 9.32, "highest_NQR_line_MHz": 5.01}, "S2": {"Vzz_1e21_V_per_m2": -5.79, "asymmetry": 0.67, "Vzz_axis": "along c", "isotope": "33S", "quadrupole_coupling_size_MHz": 9.71, "highest_NQR_line_MHz": 5.21}, "S3": {"Vzz_1e21_V_per_m2": 4.08, "asymmetry": 0.6, "Vzz_axis": "at 26° to its shortest bond (to Mo)", "isotope": "33S", "quadrupole_coupling_size_MHz": 6.84, "highest_NQR_line_MHz": 3.62}, "S4": {"Vzz_1e21_V_per_m2": 4.06, "asymmetry": 0.57, "Vzz_axis": "at 26° to its shortest bond (to Mo)", "isotope": "33S", "quadrupole_coupling_size_MHz": 6.82, "highest_NQR_line_MHz": 3.59}}}, "ground_state": {"method": "r²SCAN+rVV10", "program": "dft", "energy_above_hull_meV_per_atom": 8, "magnetic_order": "antiferromagnetic"}, "notes_on_the_results": {"notes": ["By Löwdin's projections, S1's p orbital along the axis of Vzz holds 1.56 electrons, and the two across it 1.41 each on average; S2's p orbital along the axis of Vzz holds 1.56 electrons, and the two across it 1.41 each on average; S3's p orbital along the axis of Vzz holds 1.41 electrons, and the two across it 1.50 each on average. These counts move charge from anions to cations, so they compare only between sites with like neighbours, and to about 0.03 electron. In our tests an imbalance of under 0.2 electron followed the gradient poorly.", "The remaining notes are on the crystal's structure and ground state.", "In r²SCAN+rVV10, a gap as narrow as this crystal's is often half the real one, or less."]}, "run_times": {"this_property": ["r²SCAN+rVV10 single point with electric field gradients (12 atoms, 400 k-points, spin-polarised): 43 s on 16 vCPUs (AMD EPYC).", "r²SCAN+rVV10 single point (12 atoms, 400 k-points, spin-polarised): 56 s on 16 vCPUs (AMD EPYC).", "Together these used 26 vCPU-minutes."]}}